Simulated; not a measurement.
{"material": "amorphous Ta₀.₉Al₀.₁O₂.₄ on Ge", "family": "amorphous insulators on silicon, germanium and other cubic channels", "design": {"channel": "Ge", "host": "Ta", "guest": "Al", "share": 0.1, "nitrogen": 0}, "what": "one periodic stack of amorphous Ta₀.₉Al₀.₁O₂.₄ and Ge(001), with two interfaces", "formula": "Al4Ta32Ge88O102", "method": "A stack is periodic, with two abrupt interfaces on Ge(001), and has no native oxide, interlayer, hydrogen or fixed charge. The insulator has just enough extra anions to take the electrons of the faces' cut bonds. The insulator was melted and quenched between the faces by the learned potential PET-MAD, with every mass set to 25 u, under restraints that keep the channel whole, its back bonds free of anions, the anions apart and the film unpolarised. Then r²SCAN relaxed it for up to about eight steps at one k-point, with the channel's inner planes held, and lined up the two sides by the potentials at their atoms. The insulator's edges are medians over 6 cells of the glass alone, which PET-MAD quenched and r²SCAN relaxed. They are from PBE0 with 1/ε∞ of exact exchange, in one snapshot of PET-MAD's zero-point and 300 K vibrations. The channel's edges are HSE06's at r²SCAN's lattice, with the valence edge raised as spin–orbit coupling raises r²SCAN's. The code is our DFT code, but for the channel's lattice and spin–orbit shift and the glass's ε∞, which are VASP's.", "check_against_measurements": {"summary": "This method failed its check, against internal photoemission from one group on 12 channels and photoemission from seven groups on silicon. Between channels, a change in the insulator's conduction edge over the channel's valence edge was 0.68 eV off (root mean square), where 0.5 was allowed and predicting no change gives 0.70. A change of insulator was 0.69 eV off for electrons, against 0.64, and 0.87 for holes, against 0.92. Without silica, both were about twice as far off as predicting no change. Against internal photoemission, the conduction edges of insulators other than silica lay 0.5 eV too low on silicon, on average, and 0.5 eV too high on germanium. Barriers for holes were 0.7 eV too high on average, and Al₂O₃'s and HfO₂'s on silicon 0.9 to 2.3 eV too high. Nine of the alloy channels weren't compared, SiGe among them. The channel's gap, which the barrier for electrons subtracts, is unchecked, as are the density, the permittivity and the bonds.", "properties": {}}, "caveats": ["The potential feels no long-range field, and it sets where the ions near the interface end up, and so the interface's dipole. Melting eight pairs again in r²SCAN moved their mean barriers by up to 0.7 eV, and the standard errors leave that out.", "A stack has a gap if r²SCAN gives it over 0.3 eV at its one k-point. The others are averaged in, and the mean is unsound if they are the majority.", "By our own rule, a cell is partly crystallised if its cations' strongest Bragg peak is over half a perfect crystal's. Glassy ones have 0.15 to 0.4 of it, and some lie between.", "The hybrid's gaps of these glasses can miss those of real films by about 2 eV either way. Silica's is 9.9 eV against a measured 8.9 (Afanas'ev and Stesmans, 2000)."], "this_stack": {"electron_barrier_ev": 1.557, "hole_barrier_ev": 3.573, "r2scan_gap_at_one_k_point_ev": 0.799}, "mean_of_all_stacks": {"electron_barrier_ev": 1.615, "hole_barrier_ev": 3.513, "percent_with_a_gap": 90.0}, "partly_crystallised": false, "strongest_bragg_peak_of_the_cations": 0.222, "mean_atom_of_the_channel_faces": {"bonds_to_insulator_anions": 2.125, "bonds_to_insulator_cations": 0.062, "bonds_along_the_face": 0.0, "share_with_under_four_bonds": 0.0}, "largest_force_left_ev_angstrom": 0.088, "quench_ps": 13.8, "structure_from_learned_potential": {"lattice_angstrom": [[11.361, 0.0, 0.0], [0.0, 11.361, 0.0], [0.0, 0.0, 32.868]], "sites_fractional": [["Ge", 0.0128, 0.0225, 0.4237], ["Ge", 0.2279, 0.2147, 0.4324], ["Ge", 0.0321, 0.524, 0.4344], ["Ge", 0.2438, 0.7361, 0.4336], ["Ge", 0.5163, 0.0109, 0.4291], ["Ge", 0.721, 0.2317, 0.4393], ["Ge", 0.4973, 0.5248, 0.4339], ["Ge", 0.7286, 0.7156, 0.4344], ["Ge", 0.1326, 0.3777, 0.392], ["Ge", 0.3794, 0.1253, 0.3881], ["Ge", 0.1285, 0.8702, 0.3893], ["Ge", 0.3738, 0.631, 0.3865], ["Ge", 0.6112, 0.372, 0.3947], ["Ge", 0.8583, 0.1324, 0.3897], ["Ge", 0.6314, 0.8681, 0.3904], ["Ge", 0.8763, 0.6149, 0.392], ["Ge", 0.9983, 0.255, 0.3482], ["Ge", 0.2513, 0.9979, 0.3461], ["Ge", 0.9973, 0.746, 0.3477], ["Ge", 0.2513, 0.5, 0.346], ["Ge", 0.5003, 0.2524, 0.3463], ["Ge", 0.7481, 0.9982, 0.3463], ["Ge", 0.5017, 0.7534, 0.3454], ["Ge", 0.7453, 0.4931, 0.349], ["Ge", 0.125, 0.125, 0.3024], ["Ge", 0.375, 0.375, 0.3024], ["Ge", 0.125, 0.625, 0.3024], ["Ge", 0.375, 0.875, 0.3024], ["Ge", 0.625, 0.125, 0.3024], ["Ge", 0.875, 0.375, 0.3024], ["Ge", 0.625, 0.625, 0.3024], ["Ge", 0.875, 0.875, 0.3024], ["Ge", 0.0, 0.0, 0.2592], ["Ge", 0.25, 0.25, 0.2592], ["Ge", 0.0, 0.5, 0.2592], ["Ge", 0.25, 0.75, 0.2592], ["Ge", 0.5, 0.0, 0.2592], ["Ge", 0.75, 0.25, 0.2592], ["Ge", 0.5, 0.5, 0.2592], ["Ge", 0.75, 0.75, 0.2592], ["Ge", 0.125, 0.375, 0.216], ["Ge", 0.375, 0.125, 0.216], ["Ge", 0.125, 0.875, 0.216], ["Ge", 0.375, 0.625, 0.216], ["Ge", 0.625, 0.375, 0.216], ["Ge", 0.875, 0.125, 0.216], ["Ge", 0.625, 0.875, 0.216], ["Ge", 0.875, 0.625, 0.216], ["Ge", 0.0, 0.25, 0.1728], ["Ge", 0.25, 0.0, 0.1728], ["Ge", 0.0, 0.75, 0.1728], ["Ge", 0.25, 0.5, 0.1728], ["Ge", 0.5, 0.25, 0.1728], ["Ge", 0.75, 0.0, 0.1728], ["Ge", 0.5, 0.75, 0.1728], ["Ge", 0.75, 0.5, 0.1728], ["Ge", 0.125, 0.125, 0.1296], ["Ge", 0.375, 0.375, 0.1296], ["Ge", 0.125, 0.625, 0.1296], ["Ge", 0.375, 0.875, 0.1296], ["Ge", 0.625, 0.125, 0.1296], ["Ge", 0.875, 0.375, 0.1296], ["Ge", 0.625, 0.625, 0.1296], ["Ge", 0.875, 0.875, 0.1296], ["Ge", 0.9985, 0.9999, 0.0871], ["Ge", 0.2508, 0.2492, 0.0848], ["Ge", 0.0009, 0.5013, 0.0859], ["Ge", 0.2527, 0.7431, 0.0852], ["Ge", 0.5057, 0.9987, 0.0867], ["Ge", 0.7469, 0.2464, 0.0832], ["Ge", 0.4984, 0.4996, 0.0831], ["Ge", 0.7531, 0.7479, 0.088], ["Ge", 0.1201, 0.3791, 0.0401], ["Ge", 0.4042, 0.1441, 0.0446], ["Ge", 0.1234, 0.869, 0.0456], ["Ge", 0.3811, 0.6304, 0.0377], ["Ge", 0.6044, 0.362, 0.0367], ["Ge", 0.9061, 0.1482, 0.043], ["Ge", 0.6455, 0.8818, 0.0447], ["Ge", 0.8673, 0.6196, 0.0444], ["Ge", 0.9837, 0.3188, 0.9828], ["Ge", 0.2551, 0.0169, 0.0158], ["Ge", 0.9709, 0.7693, 0.0017], ["Ge", 0.2674, 0.4817, 0.9962], ["Ge", 0.4702, 0.2828, 0.9749], ["Ge", 0.79, 0.0044, 0.004], ["Ge", 0.5162, 0.7715, 0.9993], ["Ge", 0.7572, 0.4776, 0.0006], ["O", 0.1383, 0.118, 0.9998], ["O", 0.9157, 0.1198, 0.7944], ["Ta", 0.7106, 0.0953, 0.9058], ["O", 0.6167, 0.6808, 0.7029], ["O", 0.6205, 0.53, 0.8813], ["Ta", 0.3884, 0.7834, 0.6193], ["O", 0.7707, 0.2966, 0.483], ["O", 0.8335, 0.34, 0.9945], ["O", 0.1523, 0.0709, 0.6262], ["O", 0.2085, 0.555, 0.5278], ["Ta", 0.5803, 0.4955, 0.5923], ["Ta", 0.9221, 0.8461, 0.9104], ["Ta", 0.0443, 0.4882, 0.5417], ["O", 0.6864, 0.2442, 0.7484], ["O", 0.5688, 0.6829, 0.9576], ["Ta", 0.5475, 0.3728, 0.879], ["O", 0.6353, 0.5083, 0.655], ["O", 0.9692, 0.6115, 0.5664], ["O", 0.7258, 0.0857, 0.9618], ["Ta", 0.1205, 0.064, 0.5207], ["O", 0.6343, 0.8298, 0.7632], ["Ta", 0.2266, 0.5685, 0.8901], ["O", 0.2052, 0.9236, 0.8122], ["Ta", 0.9113, 0.242, 0.8294], ["Ta", 0.24, 0.2667, 0.8541], ["Ta", 0.4366, 0.0694, 0.6973], ["O", 0.6933, 0.5579, 0.7985], ["O", 0.4114, 0.1071, 0.6388], ["O", 0.9182, 0.3844, 0.5478], ["O", 0.468, 0.9648, 0.4765], ["O", 0.2697, 0.0156, 0.5453], ["O", 0.3765, 0.4514, 0.6693], ["O", 0.0688, 0.964, 0.9173], ["Ta", 0.9785, 0.0344, 0.7453], ["O", 0.1154, 0.6523, 0.4431], ["O", 0.4068, 0.6594, 0.725], ["O", 0.8366, 0.7166, 0.7233], ["O", 0.5287, 0.7283, 0.5245], ["Ta", 0.1313, 0.2517, 0.6078], ["O", 0.6911, 0.6369, 0.5777], ["O", 0.8389, 0.1712, 0.8739], ["O", 0.3279, 0.339, 0.987], ["O", 0.2766, 0.01, 0.707], ["Ta", 0.1785, 0.8836, 0.8646], ["O", 0.829, 0.801, 0.5732], ["O", 0.0685, 0.2757, 0.8414], ["O", 0.3859, 0.8838, 0.7639], ["O", 0.4655, 0.8816, 0.683], ["Al", 0.7829, 0.3271, 0.5343], ["O", 0.5907, 0.3628, 0.8204], ["O", 0.437, 0.819, 0.9072], ["O", 0.0354, 0.8469, 0.6232], ["O", 0.9938, 0.7158, 0.9502], ["O", 0.7946, 0.9856, 0.7393], ["Ta", 0.1347, 0.9336, 0.655], ["Ta", 0.1308, 0.1012, 0.942], ["O", 0.2227, 0.44, 0.8552], ["Ta", 0.4246, 0.9856, 0.9276], ["O", 0.5051, 0.1228, 0.5447], ["Ta", 0.3816, 0.2941, 0.6449], ["O", 0.6246, 0.6064, 0.4468], ["O", 0.5701, 0.0144, 0.8956], ["O", 0.8193, 0.7443, 0.8146], ["Al", 0.5727, 0.0368, 0.5074], ["O", 0.7838, 0.471, 0.7254], ["O", 0.3061, 0.2272, 0.5892], ["O", 0.4164, 0.5223, 0.4795], ["O", 0.4495, 0.2399, 0.6935], ["O", 0.4156, 0.1123, 0.755], ["O", 0.8324, 0.7122, 0.8971], ["O", 0.0749, 0.1817, 0.5549], ["O", 0.1195, 0.1273, 0.4066], ["O", 0.2724, 0.1533, 0.8158], ["O", 0.51, 0.3871, 0.9366], ["O", 0.4004, 0.5791, 0.8859], ["O", 0.5983, 0.041, 0.7064], ["O", 0.2942, 0.988, 0.8878], ["O", 0.2696, 0.9926, 0.9611], ["O", 0.6632, 0.9376, 0.5323], ["Ta", 0.6783, 0.7743, 0.5345], ["O", 0.2374, 0.735, 0.8713], ["O", 0.6739, 0.4142, 0.5572], ["Ta", 0.7587, 0.5936, 0.69], ["O", 0.7249, 0.1836, 0.6571], ["O", 0.9588, 0.8895, 0.7744], ["O", 0.4007, 0.3058, 0.8661], ["O", 0.2579, 0.8192, 0.6514], ["O", 0.4729, 0.6527, 0.6375], ["O", 0.3077, 0.7456, 0.4822], ["O", 0.8496, 0.5064, 0.8696], ["Al", 0.9442, 0.898, 0.5838], ["O", 0.9949, 0.1955, 0.9479], ["Ta", 0.3541, 0.6274, 0.522], ["O", 0.9985, 0.4323, 0.9441], ["Ta", 0.8343, 0.167, 0.6144], ["O", 0.6226, 0.7412, 0.8614], ["O", 0.0382, 0.9415, 0.5459], ["O", 0.4737, 0.91, 0.977], ["O", 0.8519, 0.614, 0.6439], ["O", 0.21, 0.2054, 0.9068], ["O", 0.0116, 0.0403, 0.4763], ["Ta", 0.7378, 0.1316, 0.713], ["O", 0.2136, 0.292, 0.6558], ["O", 0.8281, 0.3548, 0.801], ["O", 0.0093, 0.4781, 0.4841], ["O", 0.6261, 0.1106, 0.4596], ["O", 0.0637, 0.5963, 0.8876], ["O", 0.8747, 0.0141, 0.6107], ["O", 0.2343, 0.5359, 0.9459], ["Ta", 0.6762, 0.4037, 0.7726], ["Ta", 0.3872, 0.0749, 0.5788], ["Ta", 0.7427, 0.6264, 0.8466], ["Ta", 0.2808, 0.0284, 0.7694], ["O", 0.9065, 0.1513, 0.71], ["O", 0.7703, 0.199, 0.5648], ["O", 0.5069, 0.352, 0.6128], ["O", 0.014, 0.8352, 0.8631], ["O", 0.7884, 0.5474, 0.9539], ["O", 0.4532, 0.5342, 0.5612], ["O", 0.1284, 0.0923, 0.7577], ["O", 0.1274, 0.401, 0.5838], ["O", 0.4504, 0.9228, 0.5959], ["O", 0.5516, 0.4555, 0.7353], ["Ta", 0.5217, 0.6817, 0.9017], ["O", 0.764, 0.7507, 0.486], ["O", 0.9699, 0.2522, 0.6269], ["O", 0.8824, 0.8906, 0.9757], ["O", 0.4486, 0.1463, 0.9478], ["O", 0.6415, 0.2461, 0.8939], ["O", 0.8089, 0.9551, 0.8967], ["O", 0.0367, 0.9447, 0.7], ["Al", 0.8433, 0.6566, 0.5932], ["Ta", 0.9229, 0.5589, 0.918], ["Ta", 0.4908, 0.548, 0.6919], ["O", 0.3239, 0.7266, 0.5723], ["Ta", 0.4942, 0.8021, 0.7316], ["Ta", 0.8054, 0.8228, 0.7641], ["O", 0.2163, 0.1669, 0.4826]]}, "structure_after_r2scan": {"lattice_angstrom": [[11.361, 0.0, 0.0], [0.0, 11.361, 0.0], [0.0, 0.0, 32.868]], "sites_fractional": [["Ge", 0.0165, 0.0241, 0.4214], ["Ge", 0.2283, 0.2167, 0.4295], ["Ge", 0.0332, 0.5252, 0.4331], ["Ge", 0.2442, 0.732, 0.4316], ["Ge", 0.5159, 0.0086, 0.4273], ["Ge", 0.7246, 0.2269, 0.4385], ["Ge", 0.5032, 0.5233, 0.4318], ["Ge", 0.7311, 0.7172, 0.4321], ["Ge", 0.1332, 0.3803, 0.3915], ["Ge", 0.3812, 0.1259, 0.3876], ["Ge", 0.1309, 0.8704, 0.3894], ["Ge", 0.376, 0.6278, 0.3856], ["Ge", 0.6148, 0.369, 0.3949], ["Ge", 0.8596, 0.1299, 0.3889], ["Ge", 0.6312, 0.8679, 0.3894], ["Ge", 0.878, 0.6158, 0.3911], ["Ge", 0.0001, 0.2541, 0.3478], ["Ge", 0.2512, 0.999, 0.3457], ["Ge", 0.9996, 0.7469, 0.347], ["Ge", 0.2516, 0.4997, 0.3449], ["Ge", 0.5019, 0.2524, 0.3454], ["Ge", 0.748, 0.998, 0.3451], ["Ge", 0.5016, 0.7528, 0.3445], ["Ge", 0.746, 0.4936, 0.3483], ["Ge", 0.125, 0.125, 0.3024], ["Ge", 0.375, 0.375, 0.3024], ["Ge", 0.125, 0.625, 0.3024], ["Ge", 0.375, 0.875, 0.3024], ["Ge", 0.625, 0.125, 0.3024], ["Ge", 0.875, 0.375, 0.3024], ["Ge", 0.625, 0.625, 0.3024], ["Ge", 0.875, 0.875, 0.3024], ["Ge", 0.0, 0.0, 0.2592], ["Ge", 0.25, 0.25, 0.2592], ["Ge", 0.0, 0.5, 0.2592], ["Ge", 0.25, 0.75, 0.2592], ["Ge", 0.5, 0.0, 0.2592], ["Ge", 0.75, 0.25, 0.2592], ["Ge", 0.5, 0.5, 0.2592], ["Ge", 0.75, 0.75, 0.2592], ["Ge", 0.125, 0.375, 0.216], ["Ge", 0.375, 0.125, 0.216], ["Ge", 0.125, 0.875, 0.216], ["Ge", 0.375, 0.625, 0.216], ["Ge", 0.625, 0.375, 0.216], ["Ge", 0.875, 0.125, 0.216], ["Ge", 0.625, 0.875, 0.216], ["Ge", 0.875, 0.625, 0.216], ["Ge", 0.0, 0.25, 0.1728], ["Ge", 0.25, 0.0, 0.1728], ["Ge", 0.0, 0.75, 0.1728], ["Ge", 0.25, 0.5, 0.1728], ["Ge", 0.5, 0.25, 0.1728], ["Ge", 0.75, 0.0, 0.1728], ["Ge", 0.5, 0.75, 0.1728], ["Ge", 0.75, 0.5, 0.1728], ["Ge", 0.125, 0.125, 0.1296], ["Ge", 0.375, 0.375, 0.1296], ["Ge", 0.125, 0.625, 0.1296], ["Ge", 0.375, 0.875, 0.1296], ["Ge", 0.625, 0.125, 0.1296], ["Ge", 0.875, 0.375, 0.1296], ["Ge", 0.625, 0.625, 0.1296], ["Ge", 0.875, 0.875, 0.1296], ["Ge", 0.9964, 0.0038, 0.0867], ["Ge", 0.2525, 0.2486, 0.0849], ["Ge", 0.0014, 0.503, 0.0867], ["Ge", 0.2496, 0.7449, 0.0851], ["Ge", 0.5042, 0.9995, 0.0869], ["Ge", 0.7453, 0.2488, 0.0826], ["Ge", 0.4988, 0.4989, 0.0838], ["Ge", 0.7504, 0.7516, 0.0883], ["Ge", 0.1269, 0.3838, 0.0417], ["Ge", 0.4024, 0.1402, 0.0432], ["Ge", 0.1213, 0.8735, 0.0445], ["Ge", 0.3791, 0.6284, 0.0388], ["Ge", 0.6071, 0.3679, 0.0351], ["Ge", 0.9034, 0.1519, 0.0414], ["Ge", 0.6417, 0.8842, 0.0441], ["Ge", 0.8684, 0.625, 0.0456], ["Ge", 0.9835, 0.3337, 0.989], ["Ge", 0.2549, 0.0158, 0.0139], ["Ge", 0.9658, 0.7754, 0.004], ["Ge", 0.2732, 0.4794, 0.9957], ["Ge", 0.4721, 0.2724, 0.9773], ["Ge", 0.7843, 0.0074, 0.0043], ["Ge", 0.5152, 0.7638, 0.0015], ["Ge", 0.7566, 0.4942, 0.0002], ["O", 0.1457, 0.1304, 0.0022], ["O", 0.916, 0.1172, 0.7945], ["Ta", 0.707, 0.0922, 0.9044], ["O", 0.6293, 0.6921, 0.6955], ["O", 0.6377, 0.5211, 0.8818], ["Ta", 0.3909, 0.7864, 0.6162], ["O", 0.7772, 0.2818, 0.4838], ["O", 0.8309, 0.3558, 0.9942], ["O", 0.1551, 0.0714, 0.6221], ["O", 0.2152, 0.5487, 0.5256], ["Ta", 0.5872, 0.495, 0.5894], ["Ta", 0.9301, 0.8596, 0.914], ["Ta", 0.0484, 0.4886, 0.5404], ["O", 0.6757, 0.2465, 0.7482], ["O", 0.5703, 0.6731, 0.9604], ["Ta", 0.5439, 0.3731, 0.8789], ["O", 0.6394, 0.5088, 0.653], ["O", 0.9749, 0.6154, 0.5636], ["O", 0.7245, 0.0882, 0.9603], ["Ta", 0.1202, 0.0714, 0.5186], ["O", 0.6414, 0.8201, 0.7619], ["Ta", 0.2402, 0.5614, 0.8888], ["O", 0.2221, 0.9086, 0.8008], ["Ta", 0.9109, 0.2393, 0.8296], ["Ta", 0.2398, 0.2579, 0.8521], ["Ta", 0.4324, 0.0598, 0.693], ["O", 0.7114, 0.5564, 0.8004], ["O", 0.4079, 0.1018, 0.6353], ["O", 0.9211, 0.3872, 0.5475], ["O", 0.4686, 0.962, 0.475], ["O", 0.2696, 0.018, 0.5407], ["O", 0.3905, 0.4473, 0.6691], ["O", 0.0312, 0.9884, 0.935], ["Ta", 0.9712, 0.0375, 0.7428], ["O", 0.1131, 0.6551, 0.4426], ["O", 0.4214, 0.6787, 0.7202], ["O", 0.8437, 0.7117, 0.7236], ["O", 0.5363, 0.7249, 0.5226], ["Ta", 0.136, 0.2553, 0.6069], ["O", 0.6989, 0.6345, 0.5762], ["O", 0.8413, 0.1692, 0.8749], ["O", 0.3289, 0.3365, 0.9838], ["O", 0.2669, 0.0092, 0.7001], ["Ta", 0.2083, 0.8619, 0.8538], ["O", 0.8324, 0.8024, 0.5724], ["O", 0.0698, 0.2725, 0.8387], ["O", 0.4047, 0.911, 0.751], ["O", 0.4701, 0.8858, 0.6712], ["Al", 0.789, 0.3225, 0.5342], ["O", 0.5811, 0.3749, 0.818], ["O", 0.4401, 0.8028, 0.908], ["O", 0.0374, 0.8484, 0.6215], ["O", 0.9998, 0.7281, 0.9527], ["O", 0.7924, 0.9839, 0.7406], ["Ta", 0.1375, 0.9384, 0.6528], ["Ta", 0.1232, 0.116, 0.9457], ["O", 0.2205, 0.432, 0.8563], ["Ta", 0.4236, 0.9766, 0.9283], ["O", 0.5075, 0.1237, 0.5417], ["Ta", 0.3934, 0.2908, 0.6424], ["O", 0.6304, 0.6054, 0.444], ["O", 0.5689, 0.0036, 0.8963], ["O", 0.8269, 0.7464, 0.8154], ["Al", 0.5743, 0.0343, 0.5051], ["O", 0.7864, 0.4702, 0.7236], ["O", 0.3113, 0.2307, 0.5869], ["O", 0.4242, 0.5199, 0.4779], ["O", 0.4756, 0.2275, 0.6869], ["O", 0.3967, 0.1327, 0.7468], ["O", 0.8565, 0.7199, 0.8947], ["O", 0.0828, 0.1933, 0.5528], ["O", 0.1209, 0.1299, 0.4036], ["O", 0.2717, 0.1429, 0.8135], ["O", 0.5187, 0.3705, 0.9367], ["O", 0.4195, 0.5537, 0.886], ["O", 0.5895, 0.019, 0.7123], ["O", 0.3022, 0.9639, 0.8832], ["O", 0.2657, 0.9984, 0.9579], ["O", 0.6678, 0.9376, 0.5297], ["Ta", 0.6843, 0.7748, 0.5325], ["O", 0.2633, 0.7098, 0.8583], ["O", 0.6769, 0.4133, 0.5533], ["Ta", 0.7673, 0.5934, 0.6881], ["O", 0.7126, 0.1722, 0.6582], ["O", 0.9659, 0.8896, 0.7708], ["O", 0.3989, 0.3006, 0.8642], ["O", 0.2573, 0.8192, 0.6466], ["O", 0.4745, 0.6536, 0.6341], ["O", 0.3122, 0.7413, 0.4799], ["O", 0.87, 0.5102, 0.8725], ["Al", 0.944, 0.9032, 0.5837], ["O", 0.006, 0.2305, 0.9486], ["Ta", 0.3588, 0.6248, 0.5196], ["O", 0.0107, 0.4591, 0.9545], ["Ta", 0.8353, 0.1663, 0.6186], ["O", 0.6384, 0.7352, 0.8672], ["O", 0.0327, 0.9564, 0.5459], ["O", 0.4638, 0.8977, 0.977], ["O", 0.861, 0.6115, 0.6421], ["O", 0.2112, 0.1845, 0.9016], ["O", 0.0139, 0.0416, 0.474], ["Ta", 0.7223, 0.1276, 0.7144], ["O", 0.2247, 0.2898, 0.6544], ["O", 0.8228, 0.3489, 0.8015], ["O", 0.0137, 0.4765, 0.483], ["O", 0.6264, 0.1069, 0.4571], ["O", 0.082, 0.6064, 0.8917], ["O", 0.8728, 0.0135, 0.6127], ["O", 0.2534, 0.54, 0.9455], ["Ta", 0.6757, 0.4086, 0.7727], ["Ta", 0.3869, 0.0757, 0.5746], ["Ta", 0.7581, 0.6235, 0.8495], ["Ta", 0.274, 0.0379, 0.7637], ["O", 0.8896, 0.1548, 0.7099], ["O", 0.7769, 0.2039, 0.569], ["O", 0.5153, 0.3502, 0.6098], ["O", 0.0511, 0.8617, 0.8718], ["O", 0.7947, 0.5651, 0.9535], ["O", 0.4589, 0.5329, 0.5595], ["O", 0.1226, 0.1005, 0.7538], ["O", 0.129, 0.4067, 0.5851], ["O", 0.4493, 0.9227, 0.5891], ["O", 0.5579, 0.4731, 0.7346], ["Ta", 0.5307, 0.6696, 0.9041], ["O", 0.7682, 0.7507, 0.484], ["O", 0.9762, 0.2476, 0.6283], ["O", 0.8637, 0.8831, 0.9773], ["O", 0.4544, 0.1358, 0.948], ["O", 0.6351, 0.2375, 0.8865], ["O", 0.8085, 0.9535, 0.8962], ["O", 0.0301, 0.9591, 0.6954], ["Al", 0.8503, 0.6578, 0.5916], ["Ta", 0.9377, 0.5718, 0.9218], ["Ta", 0.4979, 0.5562, 0.6886], ["O", 0.3285, 0.7244, 0.5692], ["Ta", 0.5142, 0.8181, 0.7233], ["Ta", 0.8119, 0.8182, 0.7645], ["O", 0.2147, 0.1742, 0.4803]]}, "definitions": "The barrier for holes is the channel's valence edge less the insulator's, and that for electrons is the insulator's conduction edge less the channel's. By our own rule, the glass's valence edge passes over one filled level for every 20 anions, which in oxides usually puts it 0.2 to 0.7 eV under the highest, and with nitrogen can put it further. Its conduction edge passes over up to as many empty levels that are spread over fewer than ten atoms.", "run_times": ["r²SCAN and HSE06 on the channel's crystal in our DFT code (8 atoms): 44 s on 16 vCPUs (Intel Xeon).", "melt, quench and vibrations of the glass with PET-MAD, 6 runs (102 atoms): 797 to 1,451 s each on 4 vCPUs (AMD EPYC, Intel Xeon).", "r²SCAN relaxation of the glass in our DFT code, 6 runs (102 atoms): 92 to 294 s each on 16 vCPUs (AMD EPYC).", "levels of the glass in our DFT code, once with HSE06 and twice with dielectric-dependent PBE0, 6 runs (102 atoms): 207 to 438 s each on 16 vCPUs (AMD EPYC, Intel Xeon).", "melt and quench of the insulator on the channel with PET-MAD, 10 runs (226 atoms): 741 to 2,084 s each on 16 vCPUs (AMD EPYC, Intel Xeon).", "r²SCAN relaxation of the stack in our DFT code, 10 runs (226 atoms): 244 to 686 s each on 16 vCPUs (AMD EPYC, Intel Xeon)."]}